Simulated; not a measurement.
{"formula": "MgTi2Ni2", "space_group": "P4/mbm", "property": "Bader charges", "method": {"name": "r²SCAN, with Bader's analysis of the density", "program": "our DFT code", "known_error": "In our tests on over 100 crystals, our DFT code's and VASP's mean charges of an element differed by 0.01 e in the median, and by about 0.3 e at most, in perchlorates, where our DFT code's match a calculation with all the electrons."}, "notes": ["A Bader charge is not an oxidation state: in a salt it's usually smaller, and in an alloy it also counts how the atoms share the space.", "Our own script averages the atoms' charges, and gives any maximum of the density on a bond between two like atoms of a non-metal or metalloid to those atoms.", "Electrons between the atoms, as in an electride, count as an atom's unless the density has a maximum there."], "structure": {"cell": {"a": 7.042, "c": 2.94}, "sites": [["Mg", "2a", 0, 0, 0], ["Ti", "4h", 0.1625, 0.6625, 0.5], ["Ni", "4g", 0.3719, 0.8719, 0]], "relaxed_in": "r²SCAN", "starting_structure": "a calculated one from the Alexandria database"}, "values": {"mean_charges_e": {"Mg": 1.47, "Ti": 1.18, "Ni": -1.92}, "mean_basin_volumes_Å3": {"Mg": 6.3, "Ti": 11.7, "Ni": 21.6}}, "ground_state": {"method": "r²SCAN", "program": "our DFT code", "energy_above_hull_meV_per_atom": 21, "magnetic_order": "none"}, "run_times": {"this_property": ["Our DFT code, r²SCAN single point with Bader charges (10 atoms, 600 k-points): 42 s on 4 vCPUs (AMD EPYC)."]}}